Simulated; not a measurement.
{"formula": "SrOsF6", "space_group": "P-1", "property": "electric field gradients and quadrupole couplings", "method": {"name": "r²SCAN", "program": "dft", "known_error": "These runs use the DFT code's usual PAW data, as the ground state did."}, "notes": ["The gradients are for atoms at rest. Vzz is the tensor's principal value of largest size. A coupling is the size of eQVzz/h, for the isotope's tabulated quadrupole moment Q (Stone, IAEA, INDC(NDS)-0833, 2021). A site's number counts its element's sites in the structure's order.", "Spin–orbit coupling is left out, which can move the gradients at and beside Os. In our tests it moved some heavy elements' by next to nothing, and Bi's in Bi₂Se₃ by over half.", "We haven't compared a gradient at Os with measurement, so the known error doesn't cover it.", "The gradients are those of the magnetic state, whose order, uneven filling of the orbitals or slight distortion can give a site a gradient or an asymmetry that the structure's symmetry forbids. Where it makes a site's atoms differ, the largest is given. An NQR line leaves out the hyperfine field of that order, which would split it.", "The gradient at Os depends on how its open d shell is filled, which spin–orbit coupling, left out here, can change. In our tests on four salts of Fe with nearly degenerate d orbitals, the splittings were mostly 1.6 to 3 times too large.", "The remaining notes are on the crystal's structure and ground state.", "The magnetic orders were compared without spin–orbit coupling, which is strong on Os, and can change which is lowest.", "r²SCAN can choose the wrong magnetic order, or give one to a crystal that really has none."], "caution": "The crystal's structure or ground state is in some doubt; see the notes after the results.", "structure": {"cell": {"a": 4.629, "b": 4.658, "c": 4.949, "alpha": 96.63, "beta": 97.39, "gamma": 98.04}, "sites": [["Sr", "1a", 0, 0, 0], ["Os", "1h", 0.5, 0.5, 0.5], ["F", "2i", 0.1579, 0.2622, 0.5744], ["F", "2i", 0.2529, 0.5534, 0.16], ["F", "2i", 0.4449, 0.8445, 0.7488]], "relaxed_in": "r²SCAN", "starting_structure": "a calculated one, made by putting other elements into a structure from the Materials Project or the Crystallography Open Database and relaxing it with the learned potential PET-OMat"}, "values": {"sites": {"Sr": {"Vzz_1e21_V_per_m2": 3.89, "asymmetry": 0.13, "isotope": "87Sr", "quadrupole_coupling_size_MHz": 28.7, "highest_NQR_line_MHz": 4.78}, "Os": {"Vzz_1e21_V_per_m2": 35.3, "asymmetry": 0.03, "Vzz_axis": "at 15° to its shortest bond (to F)", "isotope": "189Os", "quadrupole_coupling_size_MHz": 734, "highest_NQR_line_MHz": 367}, "F1": {"Vzz_1e21_V_per_m2": 12.1, "asymmetry": 0.26}, "F2": {"Vzz_1e21_V_per_m2": 13.7, "asymmetry": 0.35}, "F3": {"Vzz_1e21_V_per_m2": 13.8, "asymmetry": 0.54}}}, "ground_state": {"method": "r²SCAN", "program": "dft", "energy_above_hull_meV_per_atom": 0, "magnetic_order": "antiferromagnetic", "kind_of_order_is_decided_in_this_method": false}, "notes_on_the_results": {"notes": ["By Löwdin's projections in the DFT code, Os's d orbitals hold 5.71 electrons, and dxy + dx²−y² − (dxz + dyz)/2 − dz² is +0.69, with z along the axis of Vzz. These counts move charge from anions to cations, so they compare only between sites with like neighbours, and to about 0.03 electron. A positive imbalance makes Vzz more positive, but uneven p orbitals, which aren't counted, often outweigh it.", "The remaining notes are on the crystal's structure and ground state.", "The crystal's relaxation began in space group R-3 with 8 atoms in the primitive cell, and didn't keep that symmetry.", "The magnetic order is undecided, since the lowest states are too close to rank with confidence.", "The gap depends on the order: in r²SCAN and on the same k-points, another state, with a net moment of 2.0 μB per formula unit, has a gap that is 0.17 eV narrower.", "Without a U, the gap in r²SCAN of a compound with moments on an open d shell can be several times too narrow.", "By the formula's charges, its Os has four 5d electrons, and in an octahedron spin–orbit coupling usually leaves such an ion with no moment (J = 0). So the real crystal may well have no moments on Os, and no order of them. In our tests K₂OsBr₆ and Ba₂YIrO₆ kept their moments even with the coupling, though both are really non-magnetic (Warzanowski et al., doi:10.1103/PhysRevB.108.125120, 2023; and Hammerath et al., arXiv:1707.06027, 2017)."]}, "run_times": {"this_property": ["r²SCAN single point with electric field gradients (16 atoms, 210 k-points, spin-polarised): 31 s on 16 vCPUs (Intel Xeon).", "r²SCAN single point (16 atoms, 210 k-points, spin-polarised): 1.7 min on 16 vCPUs (Intel Xeon).", "Together these used 36 vCPU-minutes."]}}